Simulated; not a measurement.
{"formula": "ScMg2In", "space_group": "P4/mmm", "property": "plasma frequency and Fermi velocity", "method": {"name": "r²SCAN", "program": "The DFT code and BoltzTraP2 26.3.1", "known_error": "In our tests on 28 metals, its plasma frequencies missed the measured ones by 13% in the median and were mostly too high, most of all in the magnets Fe and FeSn, at 1.7 and 2.6 times the measured."}, "notes": ["BoltzTraP2 interpolated the bands from 389 irreducible k-points. The sums over the Fermi surface are at 300 K, without spin–orbit coupling. The plasma frequency is Drude's, unscreened. All electrons are taken to have one mean free path λ, which isn't calculated. Correlations that make electrons heavier are left out."], "structure": {"cell": {"a": 4.368, "c": 4.607}, "sites": [["Sc", "1a", 0, 0, 0], ["Mg", "2e", 0, 0.5, 0.5], ["In", "1c", 0.5, 0.5, 0]], "relaxed_in": "r²SCAN", "starting_structure": "a calculated one from the Alexandria database"}, "values": {"plasma_frequency_eV": 5.05, "rms_fermi_velocity_1e5_m_per_s": 6.38, "resistivity_times_mean_free_path_1e-16_ohm_m2": 13.3, "lowest_plasma_frequency_eV": 4.68, "highest_plasma_frequency_eV": 5.22, "resistivity_times_mean_free_path_along_best_axis_1e-16_ohm_m2": 12.5, "resistivity_times_mean_free_path_along_worst_axis_1e-16_ohm_m2": 15.2}, "ground_state": {"method": "r²SCAN", "program": "dft", "energy_above_hull_meV_per_atom": 0, "magnetic_order": "none"}, "notes_on_the_results": {"notes": ["The plasma frequency is 5.22 eV in the ab plane and 4.68 along c, with a root mean square of 5.05. On their own k-mesh, these sums have 0.53 states per eV and atom at the Fermi level.", "The resistivity times λ is 12.5 × 10⁻¹⁶ Ω m² in the ab plane and 15.2 along c, with a harmonic mean of 13.3.", "The remaining notes are on the crystal's structure and ground state.", "The crystal's relaxation began in space group Pmmm with 4 atoms in the primitive cell, and ended within 0.03 Å of the higher symmetry of space group P4/mmm."]}, "run_times": {"this_property": ["r²SCAN single point with band energies, 3 runs (4 atoms, 490 k-points): from 11 s (bands at 150 k-points) to 13 s (bands at 320 k-points) on 4 vCPUs (AMD EPYC), summing to 36 s.", "BoltzTraP2, band interpolation and Boltzmann transport, 2 runs (4 atoms, 5 bands): 9 s (150 irreducible k-points) and 11 s (389 irreducible k-points) on 4 vCPUs.", "Together these used 3.7 vCPU-minutes."]}}